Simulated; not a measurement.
{"step": "CCHCHCHCHC* → CCHCHCCHC* + H*", "face": "Rh(111)", "about": "Part of a network of reactions for the thermal atomic layer deposition of Rh on itself. The slab was cut from the crystal at rev-vdW-DF2's lattice (a = 3.811 Å), and is 6.6 Å thick, with its lowest 50% of atoms held. In rev-vdW-DF2's tests of this slab with Cl, CO and an adatom, a finer k-mesh than the energies' moved an energy of adsorption by up to 0.01 eV (0.6%), a wider cell (where the site was the same) by 0.04 eV (2.1%), and more held layers by 0.06 eV (3.0%), where the percentages are of those energies' mean size. The clean slab has no moment in rev-vdW-DF2, but r²SCAN+rVV10 has a magnetic state that is 3 meV an atom lower, which isn't used.", "method": "Plane-wave PAW DFT in our DFT code. rev-vdW-DF2 made the structures and vibrations, from starts that learned potentials proposed, and r²SCAN+rVV10, optB88-vdW and RPBE are single points on those structures. optB88-vdW is close kin to rev-vdW-DF2, so their agreement shows little, and RPBE has no dispersion, so it binds large fragments too weakly. A star marks what is adsorbed. Each fragment is alone in its cell on a clean face, where a film that grows is crowded and rough. Energies are electronic, with no zero-point energy unless they say so. The slab is Rh64, with its lowest 32 atoms held, in a cell of 1.01 nm² by 25 Å, with a dipole correction. Its k-mesh is 2×2 shifted for structures and 3×3 shifted for energies, which are extrapolated from a Gaussian smearing of 0.2 eV. Each energy had a search for lower electronic states. rev-vdW-DF2's also tested for a magnet, and the other methods have spin only where it found one. Wavenumbers are with the slab held still, so by the reduced mass the stretch of a bond to one of its atoms is too low, by up to about half where that atom is much the lighter. Reactants and products are each at their lowest found, and apart, from runs that aren't among those timed here. Atoms count as bonded within 1.22 times the sum of their covalent radii plus 0.1 Å, and hollows of different stacking aren't told apart.", "search": "The learned potential PET-MAD began 18 scans and 40 guesses with the bonds half made, and refined the lowest, which it also tried at 24 other places. Another learned potential climbed from 32 copies of the lowest tops. DFT tried 3 of the lowest paths, and a lower one may exist. Moves between sites and conformers are taken to be faster than the step. One calculator jumped between all these structures, which is the likely cause of any warning on its trajectory's energy.", "known_errors": ["Against 15 barriers of small molecules on Ru, Rh, Ir and NiAl, derived from measurements (three are those of functionals that match molecular beams, one of them RPBE), the mean absolute error was 0.41 eV (46% of the mean size) in rev-vdW-DF2, 0.50 (55%) in r²SCAN+rVV10, 0.35 (39%) in optB88-vdW and 0.16 (18%) in RPBE. On average rev-vdW-DF2 put the 7 from the gas 0.56 eV (77%) too low, the 5 splittings on the surface 0.29 eV (31%) too low and the 3 recombinations 0.28 eV (22%) too high. In rev-vdW-DF2, 29 differences between them of over 0.2 eV (0.87 on average) were 58% off, and 86% had the right sign. So rev-vdW-DF2 missed our pass mark (0.2 eV and 25%, with differences under 50% off and 85% right in sign). RPBE met it. Trends between faces are barely tested. No measured case had a halogen, a precursor or a large ligand, or was on Mo or a silicide.", "A random 162 steps were searched again on PET-MAD alone, about three times as hard and from another seed. In rev-vdW-DF2 its top was over 0.1 eV lower (about 14% of a typical barrier) in 24, and that much higher in 11. Only 10 of the lower ones were converged saddles that lead to the products, and those were at most 0.5 eV lower.", "As a test of the program alone, VASP made r²SCAN+rVV10 single points on the same structures for 1099 steps of smaller fragments without spin. Its barriers differed from our DFT code's by a mean 0.004 eV (0.6% of their mean size), and by at most 0.03."], "outcome": "The top is a saddle that was converged on DFT's forces, with a negative curvature along its mode. DFT relaxations from its two sides gave the structures before and after it. Those could stop at 0.05 eV/Å, so either may be a shelf and no true minimum.", "top_above_the_reactants_eV": {"rev-vdW-DF2": 0.88, "r²SCAN+rVV10": 0.96, "optB88-vdW": 0.93, "RPBE": 0.82, "range": "0.14 eV, 16% of their mean size (0.08 eV without RPBE)"}, "reaction_energy_eV": {"rev-vdW-DF2": 0.15, "r²SCAN+rVV10": 0.08, "optB88-vdW": 0.28, "RPBE": 0.29, "range": "0.21 eV, 105% of their mean size (0.20 eV without RPBE)", "signs": "agree"}, "rates": {"about": "By transition-state theory, at kT/h over the highest in free energy of the top and the two sides, with no tunnelling, diffusion or count of equivalent paths. Where two fragments meet, a constant is per site, and is to be multiplied by both coverages. The adsorbate's atoms vibrate harmonically on a rigid slab, with imaginary modes and those under 50 cm⁻¹ raised to that, which understates the entropy of what is loosely bound.", "°C": [200, 300, 400], "forward": {"rev-vdW-DF2_zero_point_change_to_the_top_eV": -0.2, "rev-vdW-DF2_prefactor_over_the_top_at_300_°C_per_s": "2.8e+13", "log10_rate_constant_per_s": {"rev-vdW-DF2": [6.1, 7.5, 8.4], "r²SCAN+rVV10": [5.3, 6.8, 7.9], "optB88-vdW": [5.6, 7.1, 8.1], "RPBE": [6.7, 8.0, 8.9], "range": [1.4, 1.2, 1.0], "range_without_RPBE": [0.8, 0.7, 0.5]}}, "backward": {"rev-vdW-DF2_zero_point_change_to_the_top_eV": -0.03, "rev-vdW-DF2_prefactor_over_the_top_at_300_°C_per_s": "2.9e+13", "log10_rate_constant_per_s": {"rev-vdW-DF2": [5.9, 7.3, 8.2], "r²SCAN+rVV10": [4.3, 6.0, 7.1], "optB88-vdW": [6.8, 8.0, 8.9], "RPBE": [8.0, 9.0, 9.7], "range": [3.7, 3.0, 2.6], "range_without_RPBE": [2.5, 2.0, 1.8]}}}, "in_rev-vdW-DF2": {"apart": {"CCHCHCHCHC*": "C to 3 Rh (×2); C to 1 Rh (×4)", "CCHCHCCHC*": "C to 3 Rh (×3); C to 1 Rh (×3)", "H*": "H to 3 Rh"}, "along_the_path": {"before": {"eV_against_the_top_on_the_structures_mesh": -0.42, "parting_C4–H5_Å": 1.11, "bonded": "C to 3 Rh (×2); C to 1 Rh (×2)"}, "top": {"eV_against_the_top_on_the_structures_mesh": 0.0, "parting_C4–H5_Å": 1.54, "bonded": "C to 3 Rh (×2); C to 1 Rh (×2); H to 1 Rh"}, "after": {"eV_against_the_top_on_the_structures_mesh": -0.37, "parting_C4–H5_Å": 2.39, "bonded": "C to 3 Rh (×2); C to 1 Rh (×2); H to 3 Rh"}}, "at_the_top": {"bonds_to_the_slab_Å": {"C1–Rh(s)": [1.96, 1.97, 2.03], "C2–Rh(s)": [2.27], "C4–Rh(s)": [2.09], "H5–Rh(s)": [1.74], "C10–Rh(s)": [1.98, 1.98, 2.03]}, "own_bonds_Å": {"C1–C2": 1.44, "C2–C4": 1.43, "C4–C6": 1.41, "C6–C8": 1.39, "C8–C10": 1.42}, "bader_charge_e": -0.66, "bader_charges_e": {"C1": -0.34, "C2": -0.04, "C4": -0.14, "C6": 0.01, "C8": -0.01, "C10": -0.33}, "work_function_eV": {"clean": 5.43, "with_it": 4.67}, "d_band_centre_of_the_bonded_atoms_when_clean_eV": -1.77, "largest_move_of_a_slab_atom_Å": 0.2, "wavenumbers_cm-1": "962i 93 211 223 321 360 388 437 446 465 513 541 612 655 723 760 807 869 1019 1089 1110 1132 1196 1290 1337 1386 1419 3030 3055 3086", "structure_Å": "C1 0.00 0.00 1.23; C2 -0.66 -0.86 2.17; H3 -1.29 -0.46 2.98; C4 -0.34 -2.26 2.11; H5 0.99 -2.28 1.36; C6 -0.50 -3.25 3.10; H7 -0.75 -2.98 4.13; C8 -0.31 -4.57 2.70; H9 -0.36 -5.42 3.39; C10 -0.08 -4.76 1.32; Rh(s) 1.39 -0.74 0.04; Rh(s) -0.06 1.63 0.14; Rh(s) -1.48 -0.74 0.05; Rh(s) -0.05 -3.06 0.20; Rh(s) -1.45 -5.43 0.06; Rh(s) 1.33 -5.43 0.10"}}, "run_times": ["a search for a fragment's poses with the learned potential PET-MAD (74 atoms): 616 s on 16 vCPUs (AMD EPYC).", "a search for a step's saddles with the learned potential PET-MAD (74 atoms): 871 s on 16 vCPUs (AMD EPYC).", "rev-vdW-DF2 search for a saddle and its ends in our DFT code, with the learned potential PET-MAD choosing the steps (74 atoms): 769 s on 16 vCPUs (AMD EPYC).", "rev-vdW-DF2 relaxation of a slab in our DFT code (64 atoms): 27 s on 16 vCPUs (AMD EPYC).", "rev-vdW-DF2 single point on a slab in our DFT code, with a search for lower electronic states, 3 runs (64 to 74 atoms): 18 to 335 s each on 16 vCPUs (AMD EPYC).", "r²SCAN+rVV10 single point on a slab in our DFT code, with a search for lower electronic states, 2 runs (64 to 74 atoms): 101 to 250 s each on 16 vCPUs (AMD EPYC).", "optB88-vdW single point on a slab in our DFT code, with a search for lower electronic states, 2 runs (64 to 74 atoms): 40 to 99 s each on 16 vCPUs (AMD EPYC).", "RPBE single point on a slab in our DFT code, with a search for lower electronic states, 2 runs (64 to 74 atoms): 29 to 62 s each on 16 vCPUs (AMD EPYC).", "searches for saddles and their ends with a learned potential, and not DFT (74 atoms): 14 s on one shared H100.", "rev-vdW-DF2 force constants of an adsorbate by finite differences in our DFT code, 2 runs (74 atoms): 563 to 579 s each on 16 vCPUs (AMD EPYC)."]}